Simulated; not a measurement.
{"formula": "C12H8CdN2O4S", "space_group": "P-42_1m", "property": "refractive index and optical absorption", "method": {"name": "r²SCAN+rVV10 by independent particles, moved to HSE06's gap, without excitons, local fields, phonons or spin–orbit coupling", "program": "dft", "known_error": "In our tests on 54 crystals with direct gaps over 1.2 eV, it missed the refractive index measured below the gap by 3% on average, while Abbe numbers were about a quarter too high, and absorption near the edge was often only half the measured."}, "notes": ["Local fields, which are strong in a molecule or a molecular ion, would lower the index most along its bonds, and can halve the birefringence, though they hardly changed a carbonate's.", "The onsets share the error of HSE06's gap. In our tests on 150 semiconductors to which it gave 1 to 4 eV, HSE06 missed the measured gap by 0.3 eV on average, and was up to about 1 eV too narrow in ionic ones.", "The remaining notes are on the crystal's structure and ground state.", "The gap in r²SCAN+rVV10 is typically 20 to 30% too narrow, by our tests."], "caution": "Some of these results are doubtful; see the notes after them.", "structure": {"cell": {"a": 6.857, "c": 14.312}, "sites": [["N", "2c", 0, 0.5, 0.1275], ["N", "2c", 0, 0.5, 0.7987], ["H", "4e", 0.2128, 0.7128, 0.1341], ["H", "4e", 0.2116, 0.7116, 0.7937], ["H", "4e", 0.2222, 0.7222, 0.3075], ["H", "4e", 0.222, 0.722, 0.6183], ["Cd", "2c", 0, 0.5, 0.966], ["C", "2c", 0, 0.5, 0.322], ["C", "2c", 0, 0.5, 0.4208], ["C", "2c", 0, 0.5, 0.5055], ["C", "2c", 0, 0.5, 0.6042], ["C", "4e", 0.1191, 0.6191, 0.175], ["C", "4e", 0.1189, 0.6189, 0.7514], ["C", "4e", 0.124, 0.624, 0.2716], ["C", "4e", 0.1241, 0.6241, 0.6546], ["O", "8f", 0.0168, 0.8268, 0.9387], ["S", "2a", 0, 0, 0]], "relaxed_in": "r²SCAN+rVV10", "starting_structure": "a measured one from the Crystallography Open Database"}, "values": {"refractive_index_at_long_wavelengths": 1.75, "electronic_permittivity": 3.06, "refractive_index_at_589_nm": 1.81, "refractive_index_at_589_nm_by_polarisation": {"across c": 1.63, "along c": 2.12}, "birefringence_at_long_wavelengths": 0.402, "birefringence_at_589_nm": 0.485, "abbe_number": 16, "onset_of_direct_absorption_at_1_per_μm_eV": 3.52, "onset_above_band_gap_eV": 0.24, "onset_of_direct_absorption_at_10_per_μm_eV": 4.47, "direct_absorption_at_589_nm_per_μm": 0, "efficiency_of_an_ideal_solar_cell_0.5_μm_thick_by_direct_absorption_percent": 1.1}, "ground_state": {"method": "r²SCAN+rVV10", "program": "dft", "energy_above_hull_meV_per_atom": 310, "magnetic_order": "none"}, "notes_on_the_results": {"notes": ["Every transition is moved up by 1.15 eV, which makes the least direct gap 3.28 eV, as in HSE06. That is also its band gap.", "The transition across r²SCAN+rVV10's least direct gap, at A, is weak: its Kane energy 2|p|²/m is 0.02 eV, as a mean over polarisations (0.02 across c and 0.00 along c). Several states lie at each end, and the Kane energy is summed over those at one end. The first transition at that point whose mean Kane energy is 1 eV or more lies 1.22 eV higher.", "Some polarisation reaches 1 per μm at 3.47 eV, but from 3.86 to 4.44 eV none does, and only at 4.64 eV do they all. By axis, it is first reached at 4.64 eV across c and 3.47 eV along c. In between, the strongest absorption falls back to 0.00 per μm, at 4.32 eV.", "Up to 10 eV, the mean ε₂, smoothed, has peaks of 12 at 4.5 eV, 4.5 at 6.7 eV and 3.8 at 8.5 eV.", "A weaker band lies below the main absorption, and the onset at 1 per μm may be either's."]}, "run_times": {"this_property": ["HSE06 single point with band energies (56 atoms, 16 k-points, bands at 3 k-points): 43 s on 32 vCPUs (AMD EPYC).", "r²SCAN+rVV10 single point with independent-particle optics, 2 runs (56 atoms, 32 k-points): 30 s (1 k-point for the optics, 76 empty bands) and 7.6 min (151 empty bands) on 16 vCPUs (AMD EPYC).", "Together these used 2.6 vCPU-hours."]}}